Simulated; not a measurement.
{"formula": "BaGaF5", "space_group": "P2_12_12_1", "property": "lattice thermal conductivity", "of": {"temperature_K": 600}, "method": {"name": "the phonons' Boltzmann equation with three-phonon, four-phonon and isotope scattering, and wave-like tunnelling between branches, on forces from r²SCAN", "program": "The DFT code, phono3py 4.13 and FourPhonon 1.3, with our own scripts for the force constants", "known_error": "In our tests near 300 K, some in PBEsol, crystals that were too anharmonic for this method or had imaginary modes came out at 0.3 to 4 times the measured value."}, "notes": ["An element's sites are numbered in the order in which the structure lists them.", "Wavevectors q are in the reciprocal axes of the conventional cell.", "The remaining notes are on the crystal's structure and ground state.", "The gap of a halide in r²SCAN is typically 25 to 35% too narrow, by our tests."], "caution": "Some of these results are doubtful; see the notes after them.", "structure": {"cell": {"a": 4.93, "b": 5.679, "c": 13.933}, "sites": [["Ba", "4a", 0.2243, 0.1561, 0.1586], ["Ga", "4a", 0.1802, 0.1428, 0.4152], ["F", "4a", 0.0158, 0.8619, 0.002], ["F", "4a", 0.0356, 0.8945, 0.4846], ["F", "4a", 0.1189, 0.648, 0.1701], ["F", "4a", 0.1612, 0.0731, 0.8295], ["F", "4a", 0.1905, 0.6018, 0.8447]], "relaxed_in": "r²SCAN", "starting_structure": "a measured one from the Crystallography Open Database"}, "values": {"conductivity_W_per_m_K": null}, "ground_state": {"method": "r²SCAN", "program": "dft", "energy_above_hull_meV_per_atom": 0, "magnetic_order": "none"}, "notes_on_the_results": {"notes": ["The conductivity isn't settled, since at 600 K the calculated widths of its phonons are on average 9.3% of their frequencies, and we trust this perturbation theory only up to 8%. The fitted force constants give no imaginary phonon.", "The solution itself came to 0.89 W/(m K), as a mean over directions. That and the figures below may be far off, and count as no values. In our tests, crystals that were too anharmonic mostly came out at 0.4 to 0.9 times their measured conductivities, but CuI at 4 times. The force constants were fitted to the forces in 70 randomly displaced supercells, with Born charges found by perturbation theory with r²SCAN.", "By direction, the solution came to 0.85 W/(m K) along a, 0.86 along b and 0.97 along c.", "The heat capacity is 2.85 MJ/(m³ K). In displacements as large as classical thermal motion's, the cubic forces are 28% of the harmonic ones. The strongest bonds set that figure, which says little of a loosely held atom. Over all the modes, most of which carry little heat, the phonons' widths are on average 9.3% of their frequencies. Four-phonon collisions make 18% of the scattering of those that carry the heat.", "Half of the heat is carried by phonons below 41 cm⁻¹, and nine tenths below 143, in a spectrum that reaches 590 and whose widest gap runs from 362 to 392. Half is carried by free paths of over 4.5 nm, in modes that hold 0.68% of the heat capacity. Half is carried by phonons that are faster than 2.1 km/s, and half by those that live longer than 1.8 ps. These medians follow whichever modes still carry the heat, so more scattering can raise them.", "By frequency, in steps of 50 cm⁻¹ from zero, the shares of the heat are 64, 23, 4, 1, 1, 2 and 1%, with 5% above 350. By branch, counted from the lowest at each wavevector, the first 6 carry 27, 24, 11, 5, 12 and 1%, and the other 78 together 20%.", "These are the 8 modes with the largest shares of the heat on this mesh of 189 wavevectors, each with its number of equivalent wavevectors, its frequency, speed and lifetime, and their joint share: branch 2 at q = (0, 0, 1/3), ×2, 18 cm⁻¹, 2.2 km/s, 14 ps, 3.5%; branch 1 at q = (0, 1/7, 0), ×2, 18 cm⁻¹, 2.1 km/s, 12 ps, 2.9%; branch 5 at q = (0, 0, 1/3), ×2, 39 cm⁻¹, 4.3 km/s, 2.8 ps, 2.8%; branch 1 at q = (1/9, 1/7, 1/3), ×8, 26 cm⁻¹, 2.0 km/s, 4.0 ps, 2.7%; branch 1 at q = (1/9, 0, 0), ×2, 16 cm⁻¹, 2.2 km/s, 12 ps, 2.7%; branch 1 at q = (0, 0, 1/3), ×2, 16 cm⁻¹, 2.0 km/s, 12 ps, 2.7%; branch 2 at q = (1/9, 0, 1/3), ×4, 27 cm⁻¹, 2.4 km/s, 4.8 ps, 2.5%; branch 5 at q = (0, 1/7, 1/3), ×4, 48 cm⁻¹, 3.9 km/s, 1.8 ps, 2.5%. The modes nearest Γ also stand for the longer waves that the mesh misses, so their shares, and those of the lowest frequencies, depend on the mesh. The four-phonon rates are sampled at random, so the lifetime and share of a mode that is scattered mostly that way can be far off.", "It would be 11% higher without four-phonon scattering, the same with one isotope of each element, and the same by relaxation times, which treat every collision as resisting the flow. Tunnelling between modes gives 54% of it, or 0.48 W/(m K), which is left out of the shares of the heat above. Our own correction for the longest sound waves, which phono3py's mesh samples poorly, gives 8% of the conductivity. In grains of 100 nm, whose walls scatter every phonon, it is 0.86 W/(m K), or 97% as much. Of the heat in those grains, tunnelling aside, half is carried below 44 cm⁻¹ and nine tenths below 170, and the lowest three branches carry 60%. With the bulk crystal's tunnelling, the conductivity within such a grain is 0.82 W/(m K) along a, 0.83 along b and 0.93 along c. Tunnelling isn't calculated again for the mean values without four-phonon scattering, with one isotope of each element and in grains, but is held at 0.48 W/(m K).", "By the fitted force constants, the lowest optical mode at Γ is 38 cm⁻¹, with 37% of its kinetic energy on F (10% on F1), 34% on Ba and 29% on Ga; and the lowest mode of the waves that double the cell, at q = (0, 0, 1/2), is 24 cm⁻¹, with 43% of its kinetic energy on Ba, 33% on F and 25% on Ga. Under 40 cm⁻¹ the fit can be off by tens of cm⁻¹, and can hide a weak instability.", "At 600 K its phonons are strongly damped. Heat then also shifts their frequencies, which is left out, and can change the value by a third or more.", "A separate calculation of its harmonic spectrum, by frozen waves, found no imaginary mode at its own wavevectors.", "The remaining notes are on the crystal's structure and ground state.", "Learned potentials relaxed some other structures of this formula and put them higher, and DFT didn't calculate them, so one may still be lower."]}, "run_times": {"this_property": ["Drawing of randomly displaced supercells: 3 s on 4 vCPUs (AMD EPYC).", "r²SCAN single point, 74 runs: from 8 s (84 atoms, 3 k-points) to 31 s (140 atoms, 6 k-points) on 16 vCPUs (AMD EPYC), summing to 21 min.", "r²SCAN DFPT permittivity and Born charges with their ground state (28 atoms, 24 k-points, further k-points of its own for the field's response): 21 s on 16 vCPUs (AMD EPYC).", "phono3py and FourPhonon, phonon Boltzmann transport with three-phonon scattering and randomly sampled four-phonon processes, after a fit of force constants to given forces (28 atoms, 189 three-phonon q-points): 10 min on 16 vCPUs (AMD EPYC).", "Together these used 8.4 vCPU-hours."]}}